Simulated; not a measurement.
{"formula": "NaTl2NbSe4", "space_group": "I-4", "property": "spin–orbit splittings at the band edges", "method": {"name": "r²SCAN with spin–orbit coupling", "program": "dft", "known_error": "In our tests on 11 semiconductors with no atom heavier than tellurium, r²SCAN's split-off energies were typically 5% under the measured ones (in Carrier and Wei, arXiv:cond-mat/0403409), while its gaps are usually too narrow, and its spin splittings have had only one test against measurement (Sakano et al., arXiv:1205.3005)."}, "notes": ["The bands, and so the gap, were made self-consistent with spin–orbit coupling, with no atom moved.", "Coordinates of k are in the reciprocal axes of the conventional cell.", "The remaining notes are on the crystal's structure and ground state.", "The gap in r²SCAN+rVV10 is typically 20 to 30% too narrow, by our tests."], "caution": "The crystal's structure or ground state is in some doubt; see the notes after the results.", "structure": {"cell": {"a": 7.933, "c": 8.026}, "sites": [["Na", "2a", 0, 0, 0], ["Tl", "2b", 0, 0, 0.5], ["Tl", "2c", 0, 0.5, 0.25], ["Nb", "2d", 0, 0.5, 0.75], ["Se", "8g", 0.1611, 0.3113, 0.922]], "relaxed_in": "r²SCAN+rVV10", "starting_structure": "a calculated one from the Alexandria database"}, "values": {"r²SCAN_gap_without_the_coupling_eV": 2.01, "r²SCAN_gap_with_the_coupling_eV": 1.92, "valence_top_at": "near k = (0.46, 0.46, 0)", "conduction_bottom_at": "near k = (0.31, 0.21, 0.62)", "valence_spin_splitting_meV": 19, "valence_spin_splitting_coefficient_α_eV_Å": 0.21, "conduction_spin_splitting_meV": 100}, "ground_state": {"method": "r²SCAN+rVV10", "program": "dft", "energy_above_hull_meV_per_atom": 77, "magnetic_order": "none"}, "notes_on_the_results": {"notes": ["Without the coupling, neither edge is a threefold level that lies clear of the other bands, so no split-off energy is given.", "Spins at the valence edge: the band's two branches lie 19 meV apart. The edge lies 0.047 Å⁻¹ from the zone-boundary point k = (0.5, 0.5, 0), where time reversal makes them meet, and 5.2 meV higher than the band there. Near that point they part by 2αk, with a linear coefficient α of 0.21 eV Å roughly along [1 1 0] and 0.09 across it. The spins point towards the point or away from it, in a radial pattern, one way where k lies along [1 −1 0] and the other way where it lies across that. Their component along any one axis makes up at most 76% of their squared length, with each direction of k weighted by its splitting squared. The points that are equivalent to it, or nearly, have other axes, and over them all the share is 45%. Rashba's pattern makes up 0% of the spins' squared length, with the same weights.", "Spins at the conduction edge: the band's two branches lie 101 meV apart. The edge is a valley away from the k-points at which time reversal makes them meet, so it has no linear coefficient. Of such points the band comes nearest to the edge at the zone-boundary point k = (0.5, 0, 0.5), 29 meV higher, near which its branches part by 2αk, with α of 0.33 eV Å roughly along [1 3 −3], 0.18 roughly along [2 −3 −2], and 0.05 at right angles to both.", "The remaining notes are on the crystal's structure and ground state.", "The crystal's relaxation moved far from the starting structure."]}, "run_times": {"this_property": ["r²SCAN single point, 2 runs (8 atoms): 8 s (32 k-points) and 18 s (192 k-points) on 4 vCPUs (Intel Xeon).", "r²SCAN single point with band energies, 2 runs (8 atoms, 32 k-points): 18 s (bands at 12 k-points) and 23 s (bands at 42 k-points) on 4 vCPUs (Intel Xeon).", "r²SCAN+SOC single point with band energies (8 atoms, 32 k-points, with a search for the band edges over many further k-points): 42 s on 16 vCPUs (Intel Xeon).", "Together these used 16 vCPU-minutes."]}}